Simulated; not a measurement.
{"formula": "Sr3WO6", "space_group": "P2_1/c", "property": "surface energy and band edges", "of": {"face": "(0 0 1)", "terminations": ["O, with 2 Sr at 0.27 Å beneath it as cut", "O, with O at 0.16 Å and SrW at 0.54 Å beneath it as cut"]}, "method": {"name": "r²SCAN on a slab, with HSE06 for the band edges that are marked so", "program": "dft", "known_error": "In our tests on ten faces, ionisation energies were on average 0.4 eV off in HSE06 and 0.8 in r²SCAN, and up to 1.1 and 1.7 too low (MgO), and seven faces' affinities 0.3 and 0.4 eV off on average, and up to 0.9 and 1.2; the surface energy is untested."}, "notes": ["The band edges are the crystal's own, and leave out the face's states in the gap, which either side may hold.", "The cut breaks 19.8 Sr–O (2.45 to 3.08 Å) and 2.8 W–O (1.93 Å) bonds per nm², for the two new faces together.", "The slab's two sides differ, so its energy and stress are their means, and any pair of numbers is in the order of the terminations.", "The slab is bare and stoichiometric. A learned potential (PET-OMat) chose its cut and starting positions, from which r²SCAN relaxed it, with its middle held. A reconstruction may have been missed.", "The values leave out spin–orbit coupling.", "The remaining notes are on the crystal's structure and ground state.", "In a wide-gap oxide of Ti, V, Nb, Ta, Mo or W, the gap in r²SCAN is typically 0 to 15% below the measured edge of absorption, by our tests."], "values": {"mean_surface_energy_J_per_m2": 0.95, "ionisation_energy_eV": [4.73, 5.61], "electron_affinity_eV": [1.22, 2.09], "ionisation_energy_hse06_eV": [5.44, 6.33], "electron_affinity_hse06_eV": [0.89, 1.78], "filled_surface_states_above_valence_top_eV": 0.52, "mean_tensile_surface_stress_averaged_over_directions_N_per_m": 0.6, "outer_atoms_move_out_from_slab_middle_A": [{"O": -0.07}, {"O": 0.42}]}, "structure": {"cell": {"a": 5.821, "b": 6.07, "c": 10.18, "beta": 124.89}, "sites": [["Sr", "2a", 0, 0, 0], ["Sr", "4e", 0.2314, 0.0519, 0.7454], ["W", "2d", 0.5, 0, 0.5], ["O", "4e", 0.1858, 0.1731, 0.4552], ["O", "4e", 0.2697, 0.7371, 0.4355], ["O", "4e", 0.385, 0.0467, 0.2828]], "relaxed_in": "r²SCAN", "starting_structure": "a calculated one from the Materials Project", "slab": {"atoms": 60, "thickness_A": 25.1, "surface_cell": {"a": 5.82, "b": 6.07, "gamma": 90.0}}}, "ground_state": {"method": "r²SCAN", "program": "dft", "energy_above_hull_meV_per_atom": 6, "magnetic_order": "none"}, "notes_on_the_results": {"notes": ["The remaining notes are on the crystal's structure and ground state.", "The crystal lies 6 meV per atom above another structure of this formula, one from the Materials Project in space group P1."]}, "run_times": {"this_property": ["The learned potential PET-OMat, first guess at the structure, which DFT may not use (20 atoms): 10 s on 4 vCPUs (AMD EPYC).", "The learned potential PET-OMat, screening and relaxations of candidate slabs, 3 runs (at most 128 atoms): from 3.4 min (1 face) to 21 min (14 faces) on 16 vCPUs (AMD EPYC), summing to 30 min.", "r²SCAN single point, 7 runs (cell with vacuum): from 19 s (40 atoms, 12 k-points) to 38 s (60 atoms, 16 k-points) on 16 vCPUs (AMD EPYC), summing to 3.4 min.", "r²SCAN single point, 3 runs (40 atoms, cell with vacuum): from 34 s to 48 s (both of those: 6 k-points) on 4 vCPUs (AMD EPYC), summing to 2.0 min.", "r²SCAN single point, 4 runs: from 11 s (20 atoms, 48 k-points) to 76 s (40 atoms, 16 k-points, cell with vacuum) on 4 vCPUs, summing to 1.9 min.", "r²SCAN relaxation in a fixed cell (40 atoms, 9 k-points, cell with vacuum, 8 steps): 2.9 min on 4 vCPUs (AMD EPYC 7R13).", "r²SCAN relaxation in a fixed cell, 6 runs (cell with vacuum): from 23 s (40 atoms, 6 k-points, 7 steps) to 58 s (60 atoms, 9 k-points, 10 steps) on 16 vCPUs (AMD EPYC), summing to 3.5 min.", "r²SCAN single point with band energies, 3 runs (60 atoms, cell with vacuum): from 67 s (12 k-points, bands at 16 k-points) to 88 s (16 k-points, bands at 29 k-points) on 16 vCPUs (AMD EPYC), summing to 4.0 min.", "r²SCAN single point with band energies, 2 runs (20 atoms, 24 k-points, bands at 1 k-point): 11 to 12 s each on 4 vCPUs (AMD EPYC).", "HSE06 single point with band energies (20 atoms, 24 k-points, bands at 5 k-points): 28 s on 16 vCPUs (AMD EPYC).", "HSE06 single point, 3 runs (40 atoms, cell with vacuum): from 39 s (4 k-points) to 76 s (6 k-points) on 16 vCPUs (AMD EPYC), summing to 2.9 min.", "Together these used 12 vCPU-hours.", "These runs were for 4 cuts of its faces together."]}}